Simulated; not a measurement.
{"conductor": "W (bcc)", "boundary": "Σ5 (210)[001] symmetric tilt boundary", "disorientation_deg": 36.9, "guest": "F", "series": ["The resistance that guests add to the Σ5 (210)[001] symmetric tilt boundary of W (bcc)", "The resistance that F adds to conductors' grain boundaries"], "method": "Landauer transmission at zero bias between two semi-infinite perfect crystals, from plane-wave PAW DFT in our DFT code, in r²SCAN, PBEsol, LAK (the meta-GGA of Lebeda, Aschebrock and Kümmel) and PBEsol+SOC (with spin–orbit coupling), all on one structure. The junction's potential comes from a slab of 277 atoms, with about 15 Å or more of each crystal, k-points that span 38 Å or more, a Gaussian smearing of 0.1 eV and no search for lower electronic states. Each crystal's potential comes from a bulk run of its own. The plane waves fade out smoothly around 570 eV in r²SCAN, 510 eV in PBEsol, 570 eV in LAK and 510 eV in PBEsol+SOC. The conductance per area, G, is averaged over the electrons' energies at 300 K, with the atoms at rest, and is summed over 457 inequivalent k-points in r²SCAN, which the program refined. With G₁ and G₂ the perfect crystals' ballistic conductances, the specific resistance is 1/G − (1/G₁ + 1/G₂)/2, a formula that takes the arriving electrons' directions to be randomised. 1 fΩ m² is 10⁻¹⁵ Ω m². Those sizes and methods are of the cell with 1.11 guests per nm². The clean boundary has the same cutoffs, in its own repeat.", "structure_found_by": "The clean boundary is flat, ordered and at 0 K. 7,752 trials on interatomic potentials, ranked by the learned potential PET-MAD, proposed its forms. r²SCAN relaxed the best in a periodic bicrystal, whose boundaries are about 13 Å apart, and this is the lowest that ended soundly, or the simplest that ties with it. It was then set between two perfect crystals at r²SCAN's lattice, which were held at the offset of that bicrystal's grains, and r²SCAN relaxed the 20 Å between them again, in a slab with about 7 Å or more of each. At 1.11 guests per nm², a learned potential proposed the guest's sites, r²SCAN relaxed 13 of them, and the lowest sound one was taken. Every cell was relaxed as a bicrystal with guests at one of its two boundaries, whose grains could part and slide, and then between perfect crystals as the clean one was. The guests are an ordered array, and not a random one. The dilute guest had no moment over 0.1 μB, so no cell has spin.", "tests": "On 15 ordered grain boundaries in 11 conductors, 25 Å of each crystal in the slab changed the resistance by at most 0.5%. Relaxing a region about 10 Å thicker around each of those boundaries changed its resistance by at most 2%. As a second code, SIESTA with TBtrans repeated 200 of our smaller ordered boundaries in PBEsol, on the same structures and by the same formula. Of those, 95 had a guest, and 183 were drawn at random. It gave no result on 2 more. Our DFT code's whole resistance differed from SIESTA's by a median 1.3%, and by at most 20%. In seven null tests, in which the guest was the host's own atom in a shaken supercell, the resistance came within 1.5% of the clean boundary's, and our margin for a real change is twice that. Without the refined run, what the guests add in the main method moved by a median 0.2% of the clean boundary's resistance, and by at most 3%, in 51 cells of 19 cases. A null test at copper's coherent twin was then 3.6% off, so without that run the margin is 7% at a boundary that reflects under a tenth.", "lab_check": "We found no usable measurement of what a known amount of an impurity adds to a boundary's resistance. On elemental metals' clean boundaries this method missed its lab check, as in earlier studies, since real polycrystals resisted up to several times as much.", "the_dilute_site": {"about": "In r²SCAN, PBEsol and RPBE, on r²SCAN's structures, scaled to each method's lattice, at a fixed length and at 0 K. A negative energy favours the boundary over the guest's lowest site in the bulk. In 20 tests, twice the area moved such an energy by about 0.04 eV on average (3 to 6% of the mean size), and by 0.2 eV at most. The lab check above isn't of these energies.", "sort": "in place of W", "distance_from_the_boundary's_plane_A": 0.43, "segregation_energy_eV": {"r²SCAN": -3.45, "PBEsol": -3.16, "RPBE": -3.11}}, "by_coverage": [{"guests_per_nm2": 1.11, "guests'_spacing_along_their_rows_and_between_those_A": [7.1, 12.7], "doubts": ["Some of these results are doubtful; see the notes after them."], "results": {"r²SCAN": {"specific_resistance_fOhm_m2": 1.32, "conductance_per_fOhm_m2": 0.4009, "perfect_crystal's_ballistic_conductance_per_fOhm_m2": 0.853, "percent_of_channels_reflected": 53.0, "program's_estimate_of_the_k_sum's_error_in_the_conductance_percent": 0.9}, "PBEsol": {"specific_resistance_fOhm_m2": 1.23, "conductance_per_fOhm_m2": 0.4348, "perfect_crystal's_ballistic_conductance_per_fOhm_m2": 0.934, "percent_of_channels_reflected": 53.4, "program's_estimate_of_the_k_sum's_error_in_the_conductance_percent": 0.8}, "LAK": {"specific_resistance_fOhm_m2": 1.57, "conductance_per_fOhm_m2": 0.3437, "perfect_crystal's_ballistic_conductance_per_fOhm_m2": 0.747, "percent_of_channels_reflected": 54.0, "program's_estimate_of_the_k_sum's_error_in_the_conductance_percent": 0.8}, "PBEsol+SOC": {"specific_resistance_fOhm_m2": 1.47, "conductance_per_fOhm_m2": 0.366, "perfect_crystal's_ballistic_conductance_per_fOhm_m2": 0.791, "percent_of_channels_reflected": 53.7, "program's_estimate_of_the_k_sum's_error_in_the_conductance_percent": 1.0}}, "clean_boundary's_specific_resistance_fOhm_m2": {"r²SCAN": 1.42, "PBEsol": 1.33, "LAK": 1.59, "PBEsol+SOC": 1.59}, "added_resistance_fOhm_m2": {"r²SCAN": -0.09, "PBEsol": -0.1, "LAK": -0.02, "PBEsol+SOC": -0.12}, "added_as_percent_of_the_clean": {"r²SCAN": -7, "PBEsol": -8, "LAK": -1, "PBEsol+SOC": -8}, "agreement": "The change is within our margin of 3% in some of the methods.", "in_r²SCAN": {"guest's_neighbours_within_1.25_times_its_shortest_bonds_A": {"W": [2.18, 2.22, 2.27, 2.32]}, "widening_over_the_clean_boundary_A": -0.05, "grains'_slide_from_the_start_A": 0.22, "largest_change_in_a_distance_under_3.5_A_from_the_start_A": 0.14, "guest's_Bader_charge_e": -0.82}, "notes_on_the_results": {"doubts": ["The methods differ by more than twofold on what the guest adds, so its size is unsettled.", "In r²SCAN and PBEsol and LAK and PBEsol+SOC this cell or the clean one lacks the second, refined self-consistent run, so their difference is less sure.", "In the transmission's longer slab r²SCAN leaves a force of 0.14 eV/Å on a relaxed atom."]}}], "the_boundary": {"about": "In r²SCAN, for the clean boundary in the periodic bicrystal. A bond joins atoms within 3.83 Å. An atom is disturbed if its neighbours lie, as a root mean square, over a tenth of the shortest bond from their places in either grain.", "lattice_constants_A": [3.169, 3.169, 3.169], "energy_J_m2": 2.856, "excess_volume_A3_per_A2": 0.3, "repeat's_area_A2": 89.8, "the_boundary's_plane_is": "no mirror or glide plane", "disturbed_atoms_per_nm2": 36.7, "net_bonds_missing_per_nm2": 4.5, "shortest_distances_A": {"bicrystal": {"W–W": 2.52}, "bulk": {"W–W": 2.74}}}, "structure_at_1.11_guests_per_nm2": {"guest's_place_among_the_atoms_between_counted_from_0": 56, "repeat_in_the_plane_A": [[12.676, 0.0, 0.0], [0.0, 7.0861, 0.0]], "lower_crystal": {"fills_the_heights_below_A": 3.429, "vectors_A": [[3.169, 0.0, 0.0], [0.0, 7.0861, 0.0], [-1.5845, 2.1258, 0.7086]], "atoms_A": [["W", 8.739, 0.003, 6.618]]}, "atoms_between_A": [["W", 2.399, 5.674, 3.776], ["W", 5.571, 5.674, 3.775], ["W", 8.741, 5.674, 3.78], ["W", 11.907, 5.674, 3.779], ["W", 0.812, 0.712, 4.495], ["W", 3.982, 0.712, 4.493], ["W", 7.155, 0.713, 4.492], ["W", 10.323, 0.713, 4.498], ["W", 11.906, 2.836, 5.203], ["W", 2.398, 2.834, 5.195], ["W", 5.57, 2.835, 5.194], ["W", 8.741, 2.833, 5.2], ["W", 10.324, 4.963, 5.913], ["W", 0.811, 4.963, 5.911], ["W", 3.983, 4.963, 5.903], ["W", 7.156, 4.966, 5.908], ["W", 5.571, 0.005, 6.609], ["W", 8.746, 0.003, 6.626], ["W", 2.398, 0.004, 6.615], ["W", 11.906, 0.001, 6.628], ["W", 7.155, 2.12, 7.329], ["W", 3.984, 2.122, 7.33], ["W", 0.814, 2.12, 7.338], ["W", 10.323, 2.123, 7.346], ["W", 5.575, 4.254, 8.002], ["W", 2.403, 4.253, 8.004], ["W", 8.744, 4.25, 8.018], ["W", 11.909, 4.252, 8.036], ["W", 3.982, 6.386, 8.733], ["W", 7.163, 6.389, 8.75], ["W", 0.805, 6.383, 8.759], ["W", 10.32, 6.38, 8.768], ["W", 5.565, 1.409, 9.452], ["W", 2.394, 1.401, 9.453], ["W", 8.739, 1.419, 9.471], ["W", 11.898, 1.386, 9.477], ["W", 7.141, 3.562, 10.112], ["W", 3.985, 3.552, 10.109], ["W", 0.834, 3.547, 10.116], ["W", 10.319, 3.565, 10.146], ["W", 5.574, 5.698, 10.788], ["W", 2.443, 5.685, 10.814], ["W", 8.757, 5.69, 10.827], ["W", 11.972, 5.678, 10.926], ["W", 7.123, 0.709, 11.66], ["W", 10.328, 0.67, 11.685], ["W", 3.947, 0.673, 11.695], ["W", 0.817, 0.65, 11.72], ["W", 11.893, 2.816, 12.133], ["W", 2.368, 2.853, 12.148], ["W", 5.503, 2.851, 12.156], ["W", 8.669, 2.878, 12.164], ["W", 7.051, 5.192, 12.919], ["W", 4.229, 5.244, 13.056], ["W", 1.348, 5.216, 13.151], ["W", 11.229, 4.974, 13.367], ["F", 9.151, 5.833, 13.664], ["W", 6.975, 2.824, 14.255], ["W", 3.758, 2.798, 14.263], ["W", 0.581, 2.743, 14.265], ["W", 10.086, 2.624, 14.284], ["W", 5.302, 0.498, 14.614], ["W", 2.174, 0.522, 14.647], ["W", 11.698, 0.553, 14.691], ["W", 8.432, 0.559, 14.725], ["W", 6.705, 5.485, 15.544], ["W", 3.587, 5.508, 15.552], ["W", 0.428, 5.512, 15.562], ["W", 9.957, 5.466, 15.653], ["W", 5.254, 3.354, 16.32], ["W", 2.081, 3.369, 16.31], ["W", 11.59, 3.372, 16.311], ["W", 8.433, 3.362, 16.33], ["W", 6.835, 1.207, 16.914], ["W", 3.669, 1.212, 16.925], ["W", 0.503, 1.214, 16.933], ["W", 10.01, 1.203, 16.951], ["W", 5.242, 6.201, 17.658], ["W", 8.411, 6.193, 17.658], ["W", 2.076, 6.206, 17.663], ["W", 11.586, 6.205, 17.665], ["W", 6.825, 4.057, 18.404], ["W", 3.658, 4.062, 18.398], ["W", 0.492, 4.064, 18.399], ["W", 9.999, 4.059, 18.42], ["W", 5.244, 1.928, 19.083], ["W", 2.08, 1.934, 19.077], ["W", 8.414, 1.925, 19.085], ["W", 11.586, 1.929, 19.082], ["W", 6.826, 6.9, 19.785], ["W", 3.662, 6.901, 19.786], ["W", 9.997, 6.9, 19.795], ["W", 0.498, 6.904, 19.795], ["W", 11.587, 4.778, 20.505], ["W", 8.414, 4.775, 20.509], ["W", 5.245, 4.777, 20.508], ["W", 2.079, 4.776, 20.509], ["W", 0.494, 2.647, 21.214], ["W", 9.997, 2.641, 21.217], ["W", 6.827, 2.643, 21.213], ["W", 3.661, 2.644, 21.21], ["W", 2.079, 0.523, 21.919], ["W", 11.586, 0.524, 21.921], ["W", 8.413, 0.522, 21.922], ["W", 5.245, 0.523, 21.921], ["W", 3.66, 5.485, 22.633], ["W", 0.492, 5.485, 22.636], ["W", 9.998, 5.484, 22.635], ["W", 6.828, 5.485, 22.634]], "upper_crystal": {"fills_the_heights_above_A": 22.985, "vectors_A": [[-3.169, 0.0, 0.0], [0.0, -7.0861, 0.0], [1.5845, -2.1258, 0.7086]], "atoms_A": [["W", 9.999, -0.185, 19.796]]}}, "run_times": ["r²SCAN relaxation between two leads, in our DFT code (189 atoms): 26 s on one H200.", "r²SCAN relaxation of a bicrystal and its third vector, in our DFT code, 2 runs (146 atoms): 127 to 248 s each on 32 vCPUs (AMD EPYC).", "r²SCAN relaxation between two leads, in our DFT code (189 atoms): 31 s on one H100.", "r²SCAN transmission in our DFT code, 2 runs (277 atoms): 668 to 705 s each on one H100.", "transmission in our DFT code, with no result as it passed its time limit: 36,004 s on 32 vCPUs (Intel Xeon).", "PBEsol transmission in our DFT code (277 atoms): 550 s on one H100.", "LAK transmission in our DFT code, in which at least one calculation stopped for want of memory (277 atoms): 940 s on 32 vCPUs (Intel Xeon).", "LAK transmission in our DFT code, 2 runs (277 atoms): 734 to 870 s each on one H100.", "transmission in our DFT code, with no result as it ran out of memory: 234 s on one H100.", "PBEsol+SOC transmission in our DFT code, in which at least one calculation stopped for want of memory, 2 runs: 2 to 12 s each on 32 vCPUs (AMD EPYC 9755, Intel Xeon).", "PBEsol+SOC transmission in our DFT code, 2 runs (277 atoms): 8,551 to 9,151 s each on one H100.", "PBEsol transmission in our DFT code (277 atoms): 18,808 s on 32 vCPUs (AMD EPYC).", "transmission in our DFT code, with no result as it passed its time limit: 7,204 s on one H100."]}